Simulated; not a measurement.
{"formula": "K2C2", "space_group": "I4_1/acd", "property": "band gap under pressure", "method": {"name": "r²SCAN, from cells of slightly less and more volume with the shape and atoms relaxed, at 0 K", "program": "dft", "known_error": "In our tests of r²SCAN on nine mostly stiff crystals without moments, the gap's dE/d ln V was on average 1.0 eV from the measured one and its dE/dP 7 meV per GPa, though a soft crystal's error per GPa can be many times that."}, "notes": ["The remaining notes are on the crystal's structure and ground state.", "The gap in r²SCAN is typically 20 to 30% too narrow, by our tests."], "caution": "Some of these results are doubtful; see the notes after them.", "values": {"gap_slope_with_pressure_meV_per_GPa": -11.9, "gap_slope_with_log_volume_eV": 0.25, "least_direct_gap_slope_with_log_volume_eV": 0.05, "hydrostatic_bulk_modulus_GPa": 20.7}, "structure": {"origin_choice": 2, "cell": {"a": 7.609, "c": 14.548}, "sites": [["K", "16e", 0.1914, 0, 0.25], ["C", "16f", 0.0584, 0.3084, 0.125]], "relaxed_in": "r²SCAN", "starting_structure": "a calculated one from the Materials Project"}, "ground_state": {"method": "r²SCAN", "program": "dft", "energy_above_hull_meV_per_atom": 164, "band_gap_eV": 3.52, "magnetic_order": "none"}, "notes_on_the_results": {"notes": ["With 2% less and more volume (steps of 0.02 in ln V), and the shape and atoms relaxed, the pressure changes by +0.43 and −0.40 GPa, which is a bulk modulus of 20.7 GPa. Each 1% of volume changes a by 0.34% and c by 0.31%.", "The r²SCAN gap changes by −5 meV when squeezed and by +5 meV when stretched, so dE/d ln V is 0.25 eV and dE/dP is −11.9 meV per GPa.", "The least direct gap changes by −1 meV when squeezed and by +1 meV when stretched, so its dE/d ln V is 0.05 eV and its dE/dP is −2.3 meV per GPa.", "A slope of under 1 eV in the volume is within the method's error, so even its sign is unsure."]}, "run_times": {"this_property": ["r²SCAN relaxation in a fixed cell, 5 runs (16 atoms, 5×5×5 k-mesh): from 6 s (1 step) to 11 s (3 steps) on 16 vCPUs (Intel Xeon), summing to 46 s.", "r²SCAN single point with band energies, 3 runs (16 atoms, 3×3×3 k-mesh, bands at 32 k-points): 5 to 10 s each on 16 vCPUs, summing to 21 s.", "Together these used 18 vCPU-minutes."]}}